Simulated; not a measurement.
{"formula": "Zr2TaCu6", "space_group": "P6/mmm", "property": "orbital make-up of the electronic states", "method": {"name": "r²SCAN, with Löwdin's projections of the states", "program": "our DFT code", "known_error": "In our tests on 61 crystals, our DFT code and VASP agreed within 0.05 eV on a centre and 1 point on a share nine times in ten, but another choice of orbitals often changes a share by 10 to 60% of itself, and typically moves a centre by 0.1 eV, or by 0.3 for an early metal's d and 0.7 for a metal's p."}, "notes": ["Our DFT code projects the states on free atoms' orbitals, made orthogonal by Löwdin's method, and our own script averages over energy, so counts and shares are approximate.", "A shell's centre is the mean energy of the middle 80% of its filled states, over all its element's atoms, and its marks are the means around their 10% and 90% points. Its count includes its share of the bonds, so a formally empty shell has one too.", "Energies are from the Fermi level, and states are counted down to −12 eV, or −17 for Zr 4d and Ta 5d. A shell may have gaps between its marks, so its centre is a mean and needn't be a level. Weight in a distant band can pull a mark far out, and the centre too.", "Densities of states are of both spins, and are converged to about 5%, except beside narrow peaks and in dips. Those at the Fermi level are averaged over about 0.1 eV, so beside a steep edge they take in its tail.", "The rest of the states lies in shells that aren't named, such as most elements' outer s, or in no orbital, as between the atoms. Most metals' empty p shells aren't projected on, so their neighbours' counts and shares take in part of that weight.", "These states are calculated without spin–orbit coupling, which would split Ta 5d."], "structure": {"cell": {"a": 7.431, "c": 2.708}, "sites": [["Zr", "2c", "1/3", "2/3", 0], ["Ta", "1a", 0, 0, 0], ["Cu", "6k", 0.3292, 0, 0.5]], "relaxed_in": "r²SCAN", "starting_structure": "a calculated one from the Alexandria database"}, "values": {"filled_shells": {"Zr 4d": {"electrons_per_atom": 3.4, "centre_eV": -2.14, "lower_mark_eV": -4.9, "upper_mark_eV": -0.3}, "Ta 5d": {"electrons_per_atom": 4.3, "centre_eV": -2.41, "lower_mark_eV": -5.1, "upper_mark_eV": -0.4}, "Cu 3d": {"electrons_per_atom": 9.7, "centre_eV": -3.27, "lower_mark_eV": -4.3, "upper_mark_eV": -2.2}}, "states_at_the_fermi_level_per_eV_per_atom": 0.43, "mean_states_per_eV_per_atom_in_ranges_from_the_fermi_level": {"−1.5 to 0 eV": 0.65, "−0.3 to 0 eV": 0.53, "0 to 0.3 eV": 0.36, "0 to 1.5 eV": 0.44}, "shares_at_the_fermi_level_percent": {"Zr 4d": 42, "Ta 5d": 21, "Cu 3d": 12, "the rest": 26}, "states_at_the_fermi_level_per_eV_per_atom_of_its_element": {"Zr 4d": 0.81, "Ta 5d": 0.81, "Cu 3d": 0.076}}, "ground_state": {"method": "r²SCAN", "program": "our DFT code", "energy_above_hull_meV_per_atom": 74, "magnetic_order": "none"}, "notes_on_the_results": {"notes": ["Within 1.5 eV of the Fermi level the density of states, per eV and atom and averaged over about 0.1 eV, is highest (0.90) at −0.55 eV. Within 1.5 eV of the Fermi level it is lowest (0.30) at +0.35 eV."]}, "run_times": {"this_property": ["Our DFT code, r²SCAN single point with density of states (9 atoms, 468 k-points, 2,400-point k-mesh for the density of states): 79 s on 4 vCPUs (Intel Xeon)."]}}